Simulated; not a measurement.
{"formula": "Ca2ZrMoO6", "space_group": "P2_1/c", "property": "lattice thermal conductivity", "of": {"temperature_K": 300}, "method": {"name": "the phonons' Boltzmann equation with three-phonon, four-phonon and isotope scattering but none by spins, and wave-like tunnelling between branches, on forces from r²SCAN+U", "program": "The DFT code, phono3py 4.13 and FourPhonon 1.3, with our own scripts for the force constants", "known_error": "Our test against measurement left out runs that failed such a check."}, "notes": ["The crystal is taken as perfectly ordered, and any mixing of its elements on one kind of site, as in a solid solution, would usually lower the conductivity, and greatly if their masses differ widely.", "An element's sites are numbered in the order in which the structure lists them.", "Wavevectors q are in the reciprocal axes of the conventional cell.", "The remaining notes are on the crystal's structure and ground state.", "The gap in r²SCAN+U may be too narrow, but a U on Mo or W can also open a gap in a crystal that is really a metal.", "r²SCAN+U can choose the wrong magnetic order, or give one to a crystal that really has none."], "caution": "Some of these results are doubtful; see the notes after them.", "values": {"conductivity_W_per_m_K": null}, "structure": {"cell": {"a": 5.543, "b": 5.713, "c": 9.645, "beta": 125.28}, "sites": [["Ca", "4e", 0.2656, 0.0519, 0.7492], ["Zr", "2a", 0, 0, 0], ["Mo", "2d", 0.5, 0, 0.5], ["O", "4e", 0.1532, 0.0353, 0.2554], ["O", "4e", 0.2559, 0.7053, 0.0567], ["O", "4e", 0.3588, 0.2095, 0.0538]], "relaxed_in": "r²SCAN+U (U = 2.7 eV on Mo)", "starting_structure": "a calculated one from the Alexandria database"}, "ground_state": {"method": "r²SCAN+U", "program": "dft", "energy_above_hull_meV_per_atom": 8, "magnetic_order": "antiferromagnetic"}, "notes_on_the_results": {"notes": ["Those differ slightly, which adds to the error of any difference between the runs, and can by itself fail a check.", "The conductivity isn't settled, since the fitted force constants miss the cubic forces by 40.6%, where the limit is 25%. That is a failure of the fit, which in a magnet or a metal can come of the electrons changing their state as the atoms move.", "The solution itself came to 6.52 W/(m K), as a mean over directions. That and the figures below may be far off, and count as no values. The force constants were fitted to the forces in 36 randomly displaced supercells, with Born charges found by perturbation theory with PBEsol+U, on the crystal as relaxed in that, with a U of 4.38 eV on Mo.", "By direction, the solution came to 6.30 W/(m K) along a, 6.26 along b and 6.25 along c, and its principal values are 6.00, 6.26 and 7.29. The lowest lies 26° from c.", "The forces are those of the antiferromagnetic state that was calculated, at 0 K. Its spins or orbitals then have less symmetry than the crystal, so the fit averages the force constants over their domains, and misses the harmonic forces by 0.9%. Heat that the spins carry is left out, and so is their scattering of phonons. That scattering would lower the lattice's part, above all where the spins are disordered. In our test at 300 K, MnF₂, MnO and MnTe, and NiO and Fe₂O₃ with a U, came out at 0.7 to 1.4 times their measured conductivities, but Cr₂O₃ at 3.4 times.", "The heat capacity is 2.66 MJ/(m³ K). In displacements as large as classical thermal motion's, the cubic forces are 17% of the harmonic ones. The strongest bonds set that figure, which says little of a loosely held atom. Over all the modes, most of which carry little heat, the phonons' widths are on average 1.8% of their frequencies. Four-phonon collisions make 5% of the scattering of those that carry the heat.", "Half of the heat is carried by phonons below 78 cm⁻¹, and nine tenths below 215, in a spectrum that reaches 778. Half is carried by free paths of over 40 nm, in modes that hold 0.62% of the heat capacity. Half is carried by phonons that are faster than 3.5 km/s, and half by those that live longer than 8.7 ps. These medians follow whichever modes still carry the heat, so more scattering can raise them.", "By frequency, in steps of 50 cm⁻¹ from zero, the shares of the heat are 20, 48, 14, 7, 5 and 3%, with 4% above 300. By branch, counted from the lowest at each wavevector, the first 6 carry 24, 22, 25, 5, 2 and 1%, and the other 54 together 21%.", "These are the 8 modes with the largest shares of the heat on this mesh of 315 wavevectors, each with its number of equivalent wavevectors, its frequency, speed and lifetime, and their joint share: branch 3 at q = (1/9, 0, −1/45), ×2, 57 cm⁻¹, 7.2 km/s, 26 ps, 3.9%; branch 3 at q = (0, 0, 1/5), ×2, 68 cm⁻¹, 7.6 km/s, 20 ps, 3.6%; branch 3 at q = (1/9, 0, −2/9), ×2, 58 cm⁻¹, 6.8 km/s, 23 ps, 3.3%; branch 3 at q = (0, 1/7, 0), ×2, 65 cm⁻¹, 7.5 km/s, 16 ps, 3.1%; branch 3 at q = (0, 1/7, 1/5), ×4, 90 cm⁻¹, 7.0 km/s, 10 ps, 2.8%; branch 3 at q = (1/9, 1/7, −1/45), ×4, 87 cm⁻¹, 7.0 km/s, 8.8 ps, 2.4%; branch 1 at q = (0, 0, 1/5), ×2, 30 cm⁻¹, 3.5 km/s, 60 ps, 2.4%; branch 3 at q = (1/9, 1/7, −2/9), ×4, 87 cm⁻¹, 7.0 km/s, 8.6 ps, 2.3%. The modes nearest Γ also stand for the longer waves that the mesh misses, so their shares, and those of the lowest frequencies, depend on the mesh.", "It would be 5% higher without four-phonon scattering, 1% higher with one isotope of each element, and the same by relaxation times. Tunnelling between modes gives 9% of it, or 0.58 W/(m K), which is left out of the shares of the heat above. Our own correction for the longest sound waves, which phono3py's mesh samples poorly, gives 16% of the conductivity. In grains of 100 nm, whose walls scatter every phonon, it is 4.54 W/(m K), or 70% as much. That includes 0.59 W/(m K) of tunnelling, which was calculated again with the walls' scattering added to the modes' widths. Of the heat in those grains, tunnelling aside, half is carried below 93 cm⁻¹ and nine tenths below 250, and the lowest three branches carry 58%. With tunnelling, the conductivity within such a grain is 4.52 W/(m K) along a, 4.49 along b and 4.30 along c. Tunnelling isn't calculated again for the mean values without four-phonon scattering and with one isotope of each element, but is held at 0.58 W/(m K).", "By the fitted force constants, the lowest optical mode at Γ is 101 cm⁻¹, with 26% of its kinetic energy on O (14% on O2 and 11% on O3), 26% on Zr, 25% on Mo and 22% on Ca; and the lowest mode of the waves that double the cell, at q = (0, 0, 1/2), is 71 cm⁻¹, moving the atoms mostly along a, with 30% of its kinetic energy on Zr, 27% on Mo, 24% on O and 19% on Ca. A mode can be low because its atoms are heavy, so these shares needn't show which atom is held most loosely.", "A separate calculation of its harmonic spectrum, by frozen waves, found no imaginary mode at its own wavevectors."]}, "run_times": {"this_property": ["Drawing of randomly displaced supercells: 4 s on 4 vCPUs (AMD EPYC).", "r²SCAN+U single point, 39 runs (spin-polarised): from 64 s (120 atoms, 4 k-points) to 21 min (200 atoms, 4 k-points) on 16 vCPUs, summing to 3.4 h.", "r²SCAN+U single point, with its SCF unconverged (200 atoms, 4 k-points, spin-polarised): 52 min on 16 vCPUs (AMD EPYC).", "r²SCAN+U single point (200 atoms, 4 k-points, spin-polarised): 5.2 h on 32 vCPUs (Intel Xeon).", "PBEsol+U single point, 3 runs (40 atoms, spin-polarised): from 16 s (16 k-points) to 42 s (90 k-points) on 16 vCPUs (AMD EPYC), summing to 76 s.", "PBEsol+U search for the lowest filling of the orbitals (40 atoms, 8 k-points, spin-polarised, light settings): 3.5 min on 4 vCPUs (AMD EPYC).", "PBEsol+U relaxation (40 atoms, 16 k-points, spin-polarised, 7 steps): 37 s on 16 vCPUs (AMD EPYC).", "PBEsol+U single point with band energies, 3 runs (40 atoms, 90 k-points, spin-polarised): from 53 s (bands at 17 k-points) to 96 s (bands at 93 k-points) on 16 vCPUs (AMD EPYC), summing to 3.6 min.", "PBEsol+U DFPT permittivity and Born charges with their ground state (40 atoms, 36 k-points, further k-points of its own for the field's response, spin-polarised): 6.8 min on 16 vCPUs (AMD EPYC).", "phono3py and FourPhonon, phonon Boltzmann transport with three-phonon scattering and randomly sampled four-phonon processes, after a fit of force constants to given forces (20 atoms, 315 three-phonon q-points): 6.4 min on 16 vCPUs (AMD EPYC).", "Together these used 240 vCPU-hours."]}}